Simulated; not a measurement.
{"conductor": "NiSi (MnP type)", "space_group": "Pnma", "grain_boundary": "asymmetric 104° boundary (2 -3 5)/(-1 0 -1)", "guest": "N", "series": ["3.16 guests per nm² at the asymmetric 104° boundary (2 -3 5)/(-1 0 -1) of NiSi (MnP type)"], "method_of_the_energies": "Plane-wave PAW DFT in our DFT code, at 0 K, without vibrations or spin–orbit coupling. The periodic cell has 328 atoms, and two boundaries about 15 Å apart, which an inversion makes alike. r²SCAN relaxed its atoms (to 0.015 eV/Å, on a coarser mesh, and without the program's test for saddles) and its third vector. The energies are single points on a mesh of 16 k-points in the whole zone, in a single layer along the normal, with a Gaussian smearing of 0.15 eV extrapolated to none, and with the search for lower electronic states on. Those in PBEsol and RPBE are on r²SCAN's structures, scaled evenly to each method's own bulk volume. The plane waves fade out smoothly around 540 eV in r²SCAN, 510 eV in PBEsol and 510 eV in RPBE. The segregation energy is the mean cost of moving a guest to the boundary from the perfect crystal, so a negative one favours the boundary. In the perfect crystal the guest is taken as an added atom, and has the lowest of 3 forms that r²SCAN relaxed, in holes that a learned potential proposed. That cell is fixed, and has 144 sites and 74 k-points. Any of the host's formula units that are gained or lost count at the bulk's energy. The clean boundary has the same cutoffs and k-points.", "method_of_the_resistance": "Landauer transmission at zero bias between two semi-infinite perfect crystals, from plane-wave PAW DFT in our DFT code, in r²SCAN, PBEsol and LAK (the meta-GGA of Lebeda, Aschebrock and Kümmel), all on one structure. The junction's potential comes from a slab of 485 atoms, with about 15 Å or more of each crystal, k-points that span 38 Å or more, a Gaussian smearing of 0.1 eV and no search for lower electronic states. Each crystal's potential comes from a bulk run of its own. The plane waves fade out smoothly around 540 eV in r²SCAN, 510 eV in PBEsol and 570 eV in LAK. The conductance per area, G, is averaged over the electrons' energies at 300 K, with the atoms at rest, and is summed over 38 inequivalent k-points in r²SCAN, on a fixed mesh of 12×6. With G₁ and G₂ the perfect crystals' ballistic conductances, the specific resistance is 1/G − (1/G₁ + 1/G₂)/2, a formula that takes the arriving electrons' directions to be randomised. 1 fΩ m² is 10⁻¹⁵ Ω m². The junction is one boundary of the periodic cell, cut midway to the next on each side, and not relaxed again. The program's second, refined self-consistent run was left out.", "structure_found_by": "The clean boundary is the lowest that r²SCAN relaxed after a search on learned potentials. Each of its repeats was given 4 guests. 4 independent searches, and one more from their best, made 5,134 trials on the learned PET-MAD-XS, many with annealing, that varied the guests' places and the host's atoms. The learned PET-MAD ranked the best, and another learned potential annealed the lowest again. r²SCAN relaxed 19 candidates, and this is the lowest that ended soundly, as the relaxation's mesh ranked them. No larger repeat was tried, and the search kept the boundary to a layer about 10 Å thick. The host could rebuild, so the added resistance includes any change of the host's own form, and the segregation energy any gain that the clean boundary's search had missed.", "tests": "For three lone O and C atoms at such boundaries in Ru and Cu, finer meshes at the boundary changed the segregation energy by at most 0.025 eV (2.5%). A finer sum over k-points, with 15 Å of each crystal in place of 11, changed the added resistance by at most 3% of itself. Thicker grains weren't tested with a guest. Without one, grains about 1.7 times as thick changed the resistance by 7% in MoSi2, by 4% in Cu and by under 2% in seven other conductors. On 15 ordered grain boundaries in 11 conductors, 25 Å of each crystal in the slab changed the resistance by at most 0.5%. As a second code, SIESTA with TBtrans repeated 21 of our smaller general boundaries and faults in PBEsol, on the same structures and by the same formula. Of those, 9 had guests, and all were drawn at random. Our DFT code's whole resistance differed from SIESTA's by a median 0.9%, and by at most 19%.", "lab_check": "We found no usable measurement of what a known amount of an impurity adds to a boundary's resistance. On elemental metals' clean boundaries this method missed its lab check, as in earlier studies, since real polycrystals resisted up to several times as much. These energies haven't been compared with measurements.", "geometry": {"chosen": "At random, from the boundaries with unlike planes on the two sides that fit a small periodic cell, are turned by over 15° and lie over 10° from a symmetric one. It stands for a general boundary, but isn't a draw from a real film's.", "lower grain": {"plane": "(2 -3 5)", "along_x": "[1 -1 -1]"}, "upper grain": {"plane": "(-1 0 -1)", "along_x": "[1 -1 -1]"}, "disorientation_deg": 104, "that_smallest_equivalent_rotation's_axis_from_the_boundary's_normal_deg": 90, "largest_strain_of_either_grain_in_the_plane_percent": 0.02, "r²SCAN_lattice_constants_A": [5.111, 3.345, 5.569]}, "doubts": ["Some of these results are doubtful; see the notes after them."], "guests_per_nm2": 3.16, "segregation_energy_eV": {"r²SCAN": -2.4, "PBEsol": -2.26, "RPBE": -2.23}, "resistance": {"r²SCAN": {"specific_resistance_fOhm_m2": 2.42, "conductance_per_fOhm_m2": 0.2445, "perfect_crystal's_ballistic_conductance_per_fOhm_m2": {"lower grain": 0.578, "upper grain": 0.624}, "percent_of_channels_reflected": {"lower grain": 57.7, "upper grain": 60.8}, "percent_that_must_reflect_for_want_of_a_channel_at_the_same_wavevector_of_this_cell": {"lower grain": 2.0, "upper grain": 9.0}, "change_in_the_resistance_on_every_other_k_point_percent": 0.1}, "PBEsol": {"specific_resistance_fOhm_m2": 2.36, "conductance_per_fOhm_m2": 0.2495, "perfect_crystal's_ballistic_conductance_per_fOhm_m2": {"lower grain": 0.584, "upper grain": 0.632}, "percent_of_channels_reflected": {"lower grain": 57.3, "upper grain": 60.5}, "percent_that_must_reflect_for_want_of_a_channel_at_the_same_wavevector_of_this_cell": {"lower grain": 2.0, "upper grain": 10.0}, "change_in_the_resistance_on_every_other_k_point_percent": 0.4}, "LAK": {"specific_resistance_fOhm_m2": 2.47, "conductance_per_fOhm_m2": 0.2409, "perfect_crystal's_ballistic_conductance_per_fOhm_m2": {"lower grain": 0.574, "upper grain": 0.617}, "percent_of_channels_reflected": {"lower grain": 58.1, "upper grain": 61.0}, "percent_that_must_reflect_for_want_of_a_channel_at_the_same_wavevector_of_this_cell": {"lower grain": 2.0, "upper grain": 9.0}, "change_in_the_resistance_on_every_other_k_point_percent": 0.1}}, "its_range_across_methods_as_percent_of_their_mean": 4.5, "resistivity_that_one_such_boundary_across_a_line_every_10_nm_would_add_uOhm_cm": {"r²SCAN": 24.2, "PBEsol": 23.6, "LAK": 24.7}, "the_clean_boundary": {"r²SCAN_energy_J_m2": 0.93, "specific_resistance_fOhm_m2": {"r²SCAN": 1.94, "PBEsol": 1.85, "LAK": 2.01}}, "added_resistance": {"fOhm_m2": {"r²SCAN": 0.49, "PBEsol": 0.51, "LAK": 0.46}, "as_percent_of_the_clean": {"r²SCAN": 25.1, "PBEsol": 27.7, "LAK": 22.9}, "agreement": "Every method has the resistance rise.", "fOhm_m2_on_every_other_k_point": {"r²SCAN": 0.52, "PBEsol": 0.53, "LAK": 0.49}}, "the_boundary": {"about": "In r²SCAN, against the perfect crystal with as many atoms. An atom is disturbed if its dozen or so nearest neighbours lie, as a root mean square, over 0.23 Å from their places on either side, where one of the wrong element counts as missing. Those counts, the distances and the holes are of the host's atoms alone. A guest's neighbours reach to 1.25 times its shortest bond to another element, allowing for the atoms' sizes.", "guests": [{"height_over_the_boundary's_plane_A": -0.4, "neighbours_A": [["Si", 1.75], ["Si", 1.82], ["Si", 1.87], ["Si", 1.89]], "Voronoi_volume_A3": 9.8, "Bader_charge_e": -2.48}, {"height_over_the_boundary's_plane_A": 1.4, "neighbours_A": [["Si", 1.72], ["Si", 1.81], ["Si", 1.82], ["Ni", 2.04]], "Voronoi_volume_A3": 10.0, "Bader_charge_e": -2.3}, {"height_over_the_boundary's_plane_A": 1.7, "neighbours_A": [["Si", 1.67], ["Si", 1.7], ["Ni", 1.94], ["Ni", 2.02]], "Voronoi_volume_A3": 10.0, "Bader_charge_e": -2.12}, {"height_over_the_boundary's_plane_A": -0.4, "neighbours_A": [["Si", 1.7], ["Si", 1.74], ["Si", 1.74]], "Voronoi_volume_A3": 11.7, "Bader_charge_e": -2.4}], "the_guest_in_the_bulk": {"sort": "an added atom", "neighbours_A": [["Si", 1.71], ["Si", 1.83], ["Ni", 1.93], ["Ni", 1.99], ["Ni", 1.99]], "Voronoi_volume_A3": 8.4, "Bader_charge_e": -2.02}, "with_the_guests": {"repeat's_area_A2": 126.4, "excess_volume_A3_per_A2": 0.32, "disturbed_atoms_per_nm2": 55.4, "thickness_of_their_layer_A": 8.1, "change_in_pairs_within_2.52_A_per_nm2": {"Si–Si": 4.0, "Si–Ni": -22.9, "Ni–Ni": 7.1}, "shortest_distances_A": {"Si–Si": {"here": 2.45, "in_the_bulk": 2.65}, "Si–Ni": {"here": 2.15, "in_the_bulk": 2.26}, "Ni–Ni": {"here": 2.41, "in_the_bulk": 2.64}}, "roomiest_hole's_distance_to_its_atoms_A": {"here": 2.22, "in_the_bulk": 1.93}}, "clean": {"repeat's_area_A2": 126.4, "excess_volume_A3_per_A2": 0.2, "disturbed_atoms_per_nm2": 48.3, "thickness_of_their_layer_A": 6.7, "change_in_pairs_within_2.52_A_per_nm2": {"Si–Si": 1.6, "Si–Ni": -14.2, "Ni–Ni": 7.9}, "shortest_distances_A": {"Si–Si": {"here": 2.36, "in_the_bulk": 2.65}, "Si–Ni": {"here": 2.2, "in_the_bulk": 2.26}, "Ni–Ni": {"here": 2.42, "in_the_bulk": 2.64}}, "roomiest_hole's_distance_to_its_atoms_A": {"here": 2.14, "in_the_bulk": 1.93}}}, "structure": {"repeat_in_the_plane_A": [[8.2657, 0.0, 0.0], [-1.4951, 15.2944, 0.0]], "lower_crystal": {"fills_the_heights_below_A": -0.118, "vectors_A": [[8.2657, 0.0, 0.0], [-1.4951, 15.2944, 0.0], [-1.8056, -5.7854, 0.753]], "atoms_A": [["Ni", 1.234, 1.689, 2.041], ["Ni", 3.964, 3.693, -0.242], ["Ni", 5.085, 5.758, 0.972], ["Ni", 2.355, 3.754, 3.254], ["Si", 4.046, 1.32, 0.018], ["Si", 1.943, 3.712, 0.986], ["Si", 2.272, 6.127, 2.994], ["Si", 4.376, 3.735, 2.026]]}, "atoms_between_A": [["Si", 4.011, 1.313, -0.02], ["Si", 2.76, 13.981, 0.02], ["Si", 3.796, 9.491, 0.307], ["Ni", 6.933, 11.552, 0.322], ["Ni", 2.854, 11.608, 0.348], ["Si", 1.218, 0.01, 0.512], ["Ni", 0.695, 13.203, 0.572], ["Ni", 4.856, 13.261, 0.643], ["Si", 0.907, 8.21, 0.787], ["Si", 1.892, 3.715, 0.854], ["Si", 0.8, 10.837, 0.858], ["Ni", 5.043, 5.775, 0.892], ["Ni", 0.959, 5.831, 0.907], ["Ni", 7.121, 7.428, 1.267], ["Ni", 3.022, 7.485, 1.271], ["Si", 6.2, 9.552, 1.375], ["Si", 7.332, 2.392, 1.402], ["Si", 7.152, 5.031, 1.416], ["Ni", 1.765, 15.264, 1.713], ["Ni", 7.433, 0.044, 1.723], ["Si", 6.929, 13.254, 1.811], ["Si", 4.322, 3.72, 1.915], ["Ni", 5.262, 1.625, 1.97], ["Ni", 1.202, 1.706, 1.981], ["Si", 3.871, 14.564, 2.37], ["Si", 4.076, 11.95, 2.397], ["Si", 5.103, 7.438, 2.464], ["Ni", -0.004, 9.503, 2.547], ["Ni", 4.197, 9.553, 2.611], ["Si", 1.108, 13.239, 2.83], ["Ni", 2.043, 11.137, 2.899], ["Ni", 6.194, 11.239, 2.922], ["Si", 2.202, 6.173, 2.944], ["Ni", 2.282, 3.799, 3.108], ["Ni", 6.371, 3.674, 3.119], ["Si", 2.149, 8.804, 3.147], ["Si", 3.233, 1.674, 3.194], ["Ni", 0.132, 5.412, 3.373], ["Ni", 4.323, 5.406, 3.412], ["Si", -0.729, 7.532, 3.565], ["Si", 0.25, 3.075, 3.639], ["Si", 0.366, 0.333, 3.695], ["Ni", -0.905, 13.294, 4.052], ["Si", -0.009, 11.133, 4.103], ["Ni", 3.083, 13.252, 4.194], ["Ni", 5.103, 14.933, 4.262], ["Si", 5.564, 1.67, 4.279], ["Ni", 1.033, 14.946, 4.304], ["Si", 6.355, 5.394, 4.573], ["Si", 5.282, 12.609, 4.673], ["Si", 5.455, 9.955, 4.699], ["Ni", 5.536, 7.564, 4.72], ["Ni", 1.352, 7.434, 4.765], ["Si", 3.466, 4.058, 5.12], ["Si", 3.47, 6.74, 5.135], ["Ni", -0.722, 9.131, 5.203], ["Ni", 7.622, 1.841, 5.234], ["Si", 2.443, 11.216, 5.235], ["Ni", 3.441, 9.084, 5.292], ["Ni", 3.533, 1.709, 5.494], ["Si", 0.412, 5.394, 5.655], ["Ni", 5.598, 3.446, 5.655], ["Ni", 1.406, 3.323, 5.793], ["Si", 0.787, 13.14, 5.793], ["Si", 1.401, 1.018, 5.806], ["Si", 2.784, 14.885, 5.857], ["Ni", 0.425, 11.026, 6.38], ["Ni", 6.815, 12.538, 6.386], ["Ni", 4.498, 11.211, 6.433], ["Ni", 4.698, 13.935, 6.497], ["Si", 1.474, 9.048, 6.509], ["Ni", 2.459, 5.448, 6.716], ["Ni", 6.669, 5.472, 6.812], ["Ni", 5.739, 1.125, 6.817], ["Si", 6.817, 7.788, 6.892], ["Si", 7.558, 3.287, 6.938], ["Ni", 4.683, 7.126, 7.04], ["Si", 6.595, 10.337, 7.149], ["N", 1.733, 14.003, 7.156], ["Ni", 0.663, 7.061, 7.158], ["N", 0.892, 0.145, 7.217], ["Si", 4.581, 4.723, 7.28], ["Si", 3.662, 1.84, 7.716], ["Si", 4.075, 9.32, 7.795], ["Si", 7.729, 0.814, 7.947], ["Si", 5.397, 12.595, 8.143], ["Si", 1.706, 3.787, 8.186], ["Si", 0.561, 14.732, 8.228], ["Si", 3.063, 13.401, 8.237], ["Si", 2.987, 6.815, 8.412], ["Si", 1.287, 10.851, 8.479], ["Ni", -0.787, 11.769, 8.761], ["Ni", 3.451, 11.355, 8.869], ["Ni", 6.091, 8.745, 8.881], ["Ni", 4.68, 14.842, 8.928], ["N", 2.877, 0.765, 8.955], ["Si", 7.239, 4.981, 8.961], ["Ni", 2.077, 8.817, 8.963], ["Ni", 3.853, 3.548, 9.014], ["Si", -0.048, 7.93, 9.075], ["Si", 5.705, 1.953, 9.106], ["Ni", 7.954, 2.815, 9.118], ["Ni", 5.111, 5.844, 9.212], ["Ni", 1.065, 5.838, 9.239], ["N", 0.108, 13.505, 9.272], ["Ni", 1.513, 12.576, 10.241], ["Ni", 0.166, 9.82, 10.369], ["Ni", 4.324, 0.509, 10.375], ["Ni", 5.443, 12.668, 10.382], ["Si", 2.087, 1.527, 10.39], ["Ni", -0.072, 0.664, 10.426], ["Ni", 4.226, 9.58, 10.434], ["Si", 6.306, 10.558, 10.452], ["Ni", 5.865, 3.77, 10.517], ["Ni", 1.691, 3.732, 10.531], ["Ni", 7.151, 6.652, 10.584], ["Si", -0.89, 13.809, 10.619], ["Ni", 2.978, 6.896, 10.648], ["Si", 5.131, 7.567, 10.746], ["Si", 3.767, 4.777, 10.835], ["Si", 3.44, 11.74, 11.135], ["Si", 4.748, 14.9, 11.182], ["Si", 2.129, 8.932, 11.272], ["Si", 7.798, 2.812, 11.374], ["Si", 0.943, 5.853, 11.428], ["Si", 2.346, 14.097, 11.827], ["Si", 5.227, 1.996, 11.882], ["Si", 1.073, 11.168, 11.985], ["Si", -0.201, 8.159, 12.039], ["Si", 6.757, 5.065, 12.144], ["Si", 1.014, 0.186, 12.437], ["Si", 6.429, 12.338, 12.488], ["Si", 5.164, 9.358, 12.591], ["Ni", 3.138, 1.024, 12.595], ["Si", 2.566, 3.249, 12.618], ["Ni", 0.268, 13.287, 12.633], ["Ni", 4.36, 13.228, 12.714], ["Ni", -0.996, 10.237, 12.738], ["Si", 3.901, 6.382, 12.76], ["Ni", 7.207, 1.07, 12.765], ["Ni", 3.107, 10.255, 12.853], ["Ni", 4.655, 4.178, 12.859], ["Ni", 6.035, 7.242, 12.888], ["Ni", 0.52, 4.179, 12.907], ["Ni", 1.824, 7.32, 12.928], ["Ni", 1.16, 1.941, 14.072], ["Ni", 6.515, 14.153, 14.072], ["Ni", 2.34, 14.167, 14.117], ["Ni", 5.224, 1.976, 14.162], ["Ni", 5.244, 11.126, 14.181], ["Ni", 1.043, 11.178, 14.242], ["Ni", 2.599, 5.101, 14.262], ["Si", 4.452, 15.074, 14.283], ["Ni", 3.965, 8.151, 14.288], ["Ni", -0.224, 8.157, 14.328], ["Si", 7.351, 2.893, 14.328], ["Ni", 6.655, 5.109, 14.356], ["Si", 3.176, 12.035, 14.376], ["Si", 0.532, 5.987, 14.468], ["Si", 1.893, 9.043, 14.509], ["Si", 3.168, 1.031, 14.886], ["Si", 0.269, 13.297, 14.914], ["Si", -0.993, 10.27, 15.027], ["Si", 4.6, 4.161, 15.106], ["Si", 5.982, 7.25, 15.15]], "upper_crystal": {"fills_the_heights_above_A": 15.377, "vectors_A": [[-1.3541, -3.0589, 0.0], [6.9116, -3.0589, 0.0], [-3.16, 1.3985, 3.7652]], "atoms_A": [["Ni", -1.435, 17.771, 16.52], ["Ni", 1.295, 14.734, 16.578], ["Ni", 2.417, 14.237, 14.235], ["Ni", -0.313, 17.275, 14.177], ["Si", 1.378, 16.526, 18.155], ["Si", -0.725, 15.628, 15.737], ["Si", -0.395, 15.482, 12.599], ["Si", 1.707, 16.381, 15.018]]}}, "notes_on_the_results": {"doubts": ["The host has changed its form, which the added resistance includes. With the guests taken out again, r²SCAN relaxes it to 1.63 eV a repeat above the clean form, where it has 1.8 fΩ m² against the clean form's 1.94.", "Fewer than two of the independent searches ended on a form that r²SCAN puts within 0.03 J/m² of this one, so a lower one may well exist.", "Atoms in the middle between the two boundaries lie up to 0.2 Å from the crystal's sites, so the junction is strained where it meets the perfect crystals, and a longer cell may give other values.", "In r²SCAN, PBEsol and LAK: a crystal's potential in the slab strays from its bulk's by over 0.15 eV somewhere, so the slab may be too short."]}, "run_times": ["search for the boundary's low forms, on the learned potentials PET-MAD-XS and PET-MAD, 5 runs: 7,970 to 8,092 s each on 32 vCPUs (AMD EPYC).", "anneals by molecular dynamics, and relaxations with a learned potential, and not DFT (328 atoms): 767 s on one shared H100.", "r²SCAN relaxation of a form of the boundary, in our DFT code, 19 runs (328 atoms): 16 to 34 s each on one H100.", "r²SCAN single points of the grains' perfect crystals, in our DFT code (8 atoms): 9 s on one H200.", "r²SCAN relaxation of the clean boundary, in our DFT code (320 atoms): 12 s on one H200.", "relaxations of the guest in the perfect crystal's holes, on the learned potential PET-MAD (145 atoms): 205 s on 32 vCPUs (AMD EPYC).", "r²SCAN relaxation of the guest in the perfect crystal, in our DFT code, 3 runs (145 atoms): 15 to 17 s each on one H100.", "r²SCAN single point of the perfect supercell, in our DFT code, 2 runs (144 atoms): 12 to 39 s each on one H200.", "r²SCAN single point of the guest in the perfect crystal, in our DFT code (145 atoms): 78 s on one H100.", "PBEsol relaxation of the bulk, in our DFT code (8 atoms): 23 s on 16 vCPUs (AMD EPYC).", "PBEsol single point of the guest in the perfect crystal, in our DFT code (145 atoms): 42 s on one H100.", "PBEsol single point of the perfect supercell, in our DFT code (144 atoms): 33 s on one H200.", "RPBE relaxation of the bulk, in our DFT code (8 atoms): 23 s on 16 vCPUs (AMD EPYC).", "RPBE single point of the guest in the perfect crystal, in our DFT code (145 atoms): 44 s on one H100.", "RPBE single point of the perfect supercell, in our DFT code (144 atoms): 41 s on one H200.", "r²SCAN single point of the bicrystal with its guests, in our DFT code (328 atoms): 87 s on one H100.", "r²SCAN single points of the grains' perfect crystals, in our DFT code (8 atoms): 22 s on one H100.", "PBEsol single point of the bicrystal with its guests, in our DFT code (328 atoms): 43 s on one H100.", "PBEsol single points of the grains' perfect crystals, in our DFT code (8 atoms): 15 s on one H100.", "RPBE single point of the bicrystal with its guests, in our DFT code (328 atoms): 41 s on one H100.", "RPBE single points of the grains' perfect crystals, in our DFT code (8 atoms): 19 s on one H100.", "r²SCAN single point of the bicrystal, in our DFT code (320 atoms): 73 s on one H100.", "PBEsol single point of the bicrystal, in our DFT code (320 atoms): 36 s on one H100.", "RPBE single point of the bicrystal, in our DFT code (320 atoms): 36 s on one H100.", "r²SCAN transmission in our DFT code, 3 runs (481 to 485 atoms): 273 to 354 s each on one H100.", "PBEsol transmission in our DFT code, 2 runs (481 to 485 atoms): 293 to 327 s each on one H100.", "LAK transmission in our DFT code, 2 runs (481 to 485 atoms): 480 to 511 s each on one H100.", "r²SCAN relaxation of the boundary with its guests taken out again, in our DFT code (320 atoms): 39 s on one H100."]}